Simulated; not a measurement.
{"formula": "CsHg3Cl7", "space_group": "C2/m", "property": "orbital make-up of the electronic states", "method": {"name": "r²SCAN+rVV10, with Löwdin's projections of the states", "program": "our DFT code", "known_error": "In our tests on 61 crystals, our DFT code and VASP agreed within 0.05 eV on a centre and 1 point on a share nine times in ten, but another choice of orbitals often changes a share by 10 to 60% of itself, and typically moves a centre by 0.1 eV, or by 0.3 for an early metal's d and 0.7 for a metal's p."}, "notes": ["Our DFT code projects the states on free atoms' orbitals, made orthogonal by Löwdin's method, and our own script averages over energy, so counts and shares are approximate.", "A shell's centre is the mean energy of the middle 80% of its filled states, over all its element's atoms, and its marks are the means around their 10% and 90% points. Its count includes its share of the bonds, so a formally empty shell has one too.", "Energies are from the valence-band top, and states are counted down to −17 eV. A shell may have gaps between its marks, so its centre is a mean and needn't be a level. Weight in a distant band can pull a mark far out, and the centre too.", "The shares of the highest filled and the lowest empty state are means over any states that are degenerate with them. Those within 0.3 eV can differ, since a flatter band nearby can outweigh that state.", "The empty d shell of Cs isn't projected on, so the other atoms' shares take in part of that weight.", "These states are calculated without spin–orbit coupling, which would split Cs 5p and Hg 5d.", "The remaining notes are on the crystal's structure and ground state.", "The gap of a halide in r²SCAN+rVV10 is typically 25 to 35% too narrow, by our tests."], "caution": "Some of these results are doubtful; see the notes after them.", "values": {"filled_shells": {"Cs 5p": {"electrons_per_atom": 6.0, "centre_eV": -6.14, "lower_mark_eV": -6.3, "upper_mark_eV": -5.5}, "Hg 5d": {"electrons_per_atom": 9.9, "centre_eV": -5.42, "lower_mark_eV": -6.2, "upper_mark_eV": -3.9}, "Cl 3p": {"electrons_per_atom": 5.6, "centre_eV": -1.66, "lower_mark_eV": -4.3, "upper_mark_eV": -0.3}}, "shares_within_0.3_eV_of_the_valence_band_top_percent": {"Cl 3p": 90, "Hg 5d": 8, "the rest": 3}, "shares_within_0.3_eV_of_the_conduction_band_bottom_percent": {"Cl 3p": 31, "Hg 5d": 5, "the rest": 64}, "shares_of_the_highest_filled_state_percent": {"Cl 3p": 88, "Hg 5d": 9, "the rest": 3}, "shares_of_the_lowest_empty_state_percent": {"Cl 3p": 29, "Hg 5d": 6, "the rest": 66}}, "structure": {"cell": {"a": 8.708, "b": 10.61, "c": 6.606, "beta": 93.34}, "sites": [["Cs", "2a", 0, 0, 0], ["Hg", "2b", 0, 0.5, 0], ["Hg", "4h", 0, 0.2649, 0.5], ["Cl", "2c", 0, 0, 0.5], ["Cl", "4i", 0.3507, 0, 0.2828], ["Cl", "8j", 0.1686, 0.2881, 0.231]], "relaxed_in": "r²SCAN+rVV10", "starting_structure": "a calculated one from the Alexandria database"}, "ground_state": {"method": "r²SCAN+rVV10", "program": "our DFT code", "energy_above_hull_meV_per_atom": 22, "magnetic_order": "none"}, "notes_on_the_results": {"notes": ["The highest energy at which Cs 5p holds most of the states is −5.92 eV, and the next band begins 0.05 eV above that.", "The rest of the states lies in shells that aren't named, such as most elements' outer s, or in no orbital, as between the atoms. At the conduction-band bottom it is so large that the named shells are a poor description. Most metals' empty p shells aren't projected on, so their neighbours' counts and shares take in part of that weight.", "The remaining notes are on the crystal's structure and ground state.", "The crystal's strongest bonds, judged by their lengths, formed layers before its relaxation, and now form a three-dimensional network."]}, "run_times": {"this_property": ["Our DFT code, r²SCAN+rVV10 single point with density of states (11 atoms, 4×4×4 k-mesh, 9×9×9 k-mesh for the density of states): 34 s on 16 vCPUs (Intel Xeon)."]}}